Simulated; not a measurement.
{"formula": "SrEuBr2F2", "space_group": "P4mm", "property": "effective masses", "method": {"name": "r²SCAN+rVV10 without spin–orbit coupling or phonons, as the bare bands' conductivity masses, averaged over each edge's carriers at 300 K", "program": "The DFT code and BoltzTraP2 26.3.1", "known_error": "We have no test on magnets or on bands as narrow as its holes', whose masses depend strongly on the functional, and whose real carriers often hop as small polarons."}, "notes": ["A carrier's mass is the harmonic mean over directions.", "The distance to the next band is the least at one k-point, among the states within 0.1 eV of the edge.", "A density-of-states mass is that of one band with both spins which would hold as many carriers.", "Spin–orbit coupling on its heavy atoms can change the masses markedly.", "The moments are held in their order, which a real crystal may have lost at 300 K. Another order, even of nearly the same energy, can halve or double a heavy mass.", "Values are capped at 50 mₑ. A heavier mass is only rough, and the interpolation's noise can make it far too light.", "r²SCAN+rVV10 puts europium's filled 4f states too high, so the holes here may be theirs where a real crystal's aren't.", "The remaining notes are on the crystal's structure and ground state.", "r²SCAN can make the volume of a compound of divalent Eu 5% too small.", "r²SCAN puts europium's filled 4f states too high, so the real gap may be much wider than r²SCAN's.", "r²SCAN+rVV10 can choose the wrong magnetic order, or give one to a crystal that really has none."], "caution": "Some of these results are doubtful; see the notes after them.", "values": {"electron_mass_mₑ": 0.56, "electron_masses_by_direction_mₑ": {"in the ab plane": 0.46, "along c": 1.0}, "electron_density_of_states_mass_mₑ": 0.37, "effective_density_of_conduction_states_at_300_K_per_cm3": 5.8e+18, "conduction_bottom_at": "Γ", "distance_to_the_next_conduction_band_of_its_spin_eV": 0.43, "distance_to_the_conduction_bottom_of_the_other_spin_eV": 0.18, "hole_mass_mₑ": "over 50", "hole_masses_by_direction_mₑ": {"in the ab plane": "over 50", "along c": "over 50"}, "hole_density_of_states_mass_mₑ": 32, "effective_density_of_valence_states_at_300_K_per_cm3": 4.6e+21, "valence_top_at": "A", "distance_to_the_next_valence_band_of_its_spin_eV": 0.0, "distance_to_the_valence_top_of_the_other_spin_eV": "over 3"}, "structure": {"cell": {"a": 4.182, "c": 7.281}, "sites": [["Sr", "1a", 0, 0, 0], ["Eu", "1b", 0.5, 0.5, 0.3761], ["Br", "1a", 0, 0, 0.5352], ["Br", "1b", 0.5, 0.5, 0.8314], ["F", "2c", 0.5, 0, 0.1858]], "relaxed_in": "r²SCAN+rVV10", "starting_structure": "a calculated one, made by putting other elements into a structure from the Materials Project or the Crystallography Open Database and relaxing it with the learned potential PET-OMat"}, "ground_state": {"method": "r²SCAN+rVV10", "program": "dft", "energy_above_hull_meV_per_atom": 0, "magnetic_order": "ferromagnetic", "kind_of_order_is_decided_in_this_method": false}, "notes_on_the_results": {"notes": ["Holes, whose edge lies at A: 110 mₑ in the ab plane and 1100 along c, with a harmonic mean of 150. Their density-of-states mass, that of one band with both spins which would hold as many carriers as all their valleys do, is 32.1 mₑ. At the edge's own wavevector, the next band of its spin lies 0.10 eV lower. Among the states within 0.1 eV of the edge, that vertical distance falls to zero. The other spin's edge lies about 4.17 eV lower.", "The gap of these bands, 1.32 eV, is well under HSE06's, 3.40, so their edges may be other states than the real ones, or have other shapes.", "The remaining notes are on the crystal's structure and ground state.", "The crystal's relaxation moved far from the starting structure.", "The crystal's strongest bonds, judged by their lengths, formed layers before its relaxation, and now form a three-dimensional network.", "The magnetic order is undecided, since the lowest states are too close to rank with confidence.", "The gap depends on the order: in r²SCAN+rVV10 and on the same k-points, another state, with opposed spins and no net moment, has a gap that is 0.12 eV wider."]}, "run_times": {"this_property": ["r²SCAN+rVV10 single point with band energies, 4 runs (6 atoms, 300 k-points, spin-polarised): from 21 s (bands at 1 k-point) to 62 s (bands at 50 k-points) on 4 vCPUs (Intel Xeon), summing to 2.2 min.", "r²SCAN+rVV10 single point with band energies, 3 runs (6 atoms, 300 k-points, spin-polarised): from 8 s (bands at 73 k-points) to 14 s (bands at 320 k-points) on 16 vCPUs (AMD EPYC), summing to 33 s.", "BoltzTraP2, band interpolation and Boltzmann transport (6 atoms, 10 bands, 162 irreducible k-points): 13 s on 4 vCPUs (Intel Xeon).", "Together these used 19 vCPU-minutes."]}}